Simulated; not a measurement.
{"material": "amorphous SiO₂", "defect": "B in place of Si", "method": "These results are calculated by density functional theory, in the hybrid HSE06 unless a key names another functional. The film is modelled by 6 periodic cells, with no surface, which were chosen from 12 for a low energy, a wide gap and few dangling bonds. First the learned potential PET-MAD-S 1.6 quenched them from the melt at about 80 K/ps, with springs to keep hot anions from pairing. r²SCAN then aged each by keeping whichever of over 100 local disturbances lowered it, and r²SCAN+rVV10 relaxed it to zero stress. Plain r²SCAN then relaxed its atoms once more. Each site is a random Si atom of a cell. The film only relaxes about the defect, and isn't melted or annealed with it, so an impurity that was there during growth may be bonded otherwise. Our plane-wave PAW DFT code relaxed each charge at fixed volume and spin, first in r²SCAN (500 eV) from distorted starts and from the neighbouring charges' structures, and then in HSE06 (450 eV) from the best of those, at the k-point (¼, ¼, ¼), with Γ too for the band edges. Spin–orbit coupling and zero-point motion are left out. Charged cells have Kumagai and Oba's correction, and vertical levels that of Gake et al., both in our own code, with the film's dielectric constants from perturbation theory in r²SCAN, at Γ in one to three of its cells.", "known_error": "In our tests, mostly on vacancies, H and main-group guests in oxides and nitrides, a site's thermodynamic level in HSE06 moved by 0.05 eV in VASP at the same structures (root mean square), by 0.2 in a cell four times as large, and by 0.2 with 60% more starts, which moved a mean of six sites by 0.1. Most hardly moved, and a few by 1 eV or more. Those starts moved HSE06's vertical levels by 0.4 eV, and formation energies in both HSE06 and r²SCAN by 0.2, apart from two sites in Si₃N₄. Where we compared them, HSE06's gaps of such cells lay from about 1.5 eV under measured ones (SiO₂ and AlN) to about 1 over (Nb₂O₅), so whether a level near an edge is in a real film's gap isn't settled.", "check_against_measurements": "In HSE06, eleven vertical levels in amorphous oxides were 0.9 eV from measured absorption, photoemission and detrapping energies (root mean square), which misses our bar of 0.6, though an absorption also has the attraction that these leave out. The error in a change was 1.2 eV, against 2.1 for predicting none. HSE06's thermodynamic levels in two silicate glasses failed against redox potentials in melts: under 80% of pairs were in order, and changes were worse than predicting none. A melt compensates each charge and these cells don't, and the errors follow the defect's charge, by about 1 eV for each unit.", "warnings": ["Some of these results are doubtful; see the notes after them."], "definitions": "A level is the Fermi level at which two relaxed charges are equal in energy, whatever barrier lies between them. A vertical level keeps the atoms of its first charge, and has no attraction between electron and hole. Each method's edges are its own highest filled and lowest empty levels of the same cell with nothing added. They can be tail states, and they and the film's own traps can lie on the miscoordinated atoms that a fast quench leaves. U is the level at which a charge gains an electron less that at which it loses one. It is given only at sites where every carrier is on or beside the defect, and the spin on the B changes in both steps with no bond between anions made or broken, so its mean needn't be the difference of the mean levels. A carrier counts as spread if under about half of it lies in a sphere of 15 atoms' volume. So small a cell can't hold a shallow, hydrogen-like state. A state with no unpaired electron is spin-restricted. Each method has its own state of each charge, which is the lowest that it found, except that one with a spread carrier has to be 0.7 eV lower to count, and one with a carrier trapped elsewhere 0.5 eV. Charges that weren't tried can be lower, as the film itself can trap further carriers. A bond is any contact within 0.45 Å of the covalent radii's sum that no third atom bridges at over 80°. Formation energies have the Fermi level at the method's own valence edge, and exchange atoms with α-rhombohedral B and Si. They leave out what the glass itself gained, where undoing the defect shows a gain. If the B held all the change, its formal valence would be the charge plus 4. An atom's spin or share is that in its Voronoi cell.", "charges_tried": ["0", "−1"], "site": "5 of 6", "place_angstrom": [7.23, 10.04, 3.3], "bonds_of_the_Si_that_was_there_in_r2scan": "O at 1.61, O at 1.61, O at 1.63, O at 1.65 Å", "the_host_cells_atoms_by_number_of_bonds_in_r2scan": {"O": {"2": 72}, "Si": {"4": 36}}, "structure_before_relaxing_made_from_the_r2scan_host": {"lattice_angstrom": [[11.877, -0.06, -0.297], [-0.068, 11.385, -0.465], [-0.317, -0.476, 11.243]], "positions_angstrom": {"O1": [5.76, 6.25, 10.24], "O2": [6.48, -0.36, 7.38], "O3": [9.84, 4.15, 0.96], "O4": [4.8, 6.81, 7.69], "O5": [5.25, 3.54, -0.12], "O6": [11.4, 9.49, 7.95], "O7": [1.22, 1.02, 10.57], "O8": [0.94, 4.47, 8.99], "O9": [3.06, 2.71, 9.34], "O10": [4.76, 6.53, 3.7], "O11": [6.75, 5.13, 1.15], "O12": [8.39, 1.08, 6.36], "O13": [3.46, 5.29, 9.33], "O14": [11.2, 0.19, 5.59], "O15": [4.84, 10.05, 8.8], "O16": [8.43, 9.53, -0.23], "O17": [0.31, 7.93, 6.27], "O18": [10.52, 5.15, 7.31], "O19": [1.69, 4.62, 3.09], "O20": [1.73, 10.85, 5.32], "O21": [11.64, 9.66, 3.37], "O22": [7.74, 4.56, 10.16], "O23": [7.79, 10.16, 4.8], "O24": [3.38, 1.71, 6.04], "O25": [1.14, 8.69, 1.66], "O26": [3.09, -0.08, 7.99], "O27": [7.16, 10.96, 9.42], "O28": [11.54, 10.78, 1.01], "O29": [11.13, 3.67, 3.34], "O30": [5.88, 9.14, 3.41], "O31": [1.48, 3.14, 5.09], "O32": [8.21, 7.13, 0.59], "O33": [2.55, 6.49, 1.58], "O34": [5.38, 1.32, 9.15], "O35": [4.0, 4.14, 4.92], "O36": [0.9, 0.68, 3.74], "O37": [10.39, 8.42, 1.27], "O38": [9.08, 2.22, 2.79], "O39": [0.43, 2.06, 1.6], "O40": [10.5, 5.2, 9.89], "O41": [5.85, 4.47, 8.34], "O42": [8.43, 3.48, 5.41], "O43": [0.14, 6.98, 8.76], "O44": [8.76, 6.06, 5.4], "O45": [2.18, 11.55, 1.0], "O46": [9.72, 10.61, 9.69], "O47": [0.37, 5.49, 5.24], "O48": [2.37, 10.06, 9.78], "O49": [11.27, 2.87, 10.47], "O50": [2.61, 6.65, 6.09], "O51": [4.87, 4.12, 2.52], "O52": [2.78, 4.05, 7.15], "O53": [8.74, 4.79, 3.16], "O54": [9.83, 7.63, 7.18], "O55": [2.08, 3.88, 0.6], "O56": [8.58, 0.67, 0.89], "O57": [3.46, 8.61, 2.96], "O58": [8.94, 10.24, 7.17], "O59": [8.21, 9.15, 2.38], "O60": [2.93, 8.65, 7.65], "O61": [7.23, 0.16, 3.11], "O62": [4.5, 8.36, 5.51], "O63": [6.49, 4.88, 4.53], "O64": [12.04, 5.45, 0.88], "O65": [10.86, 0.6, 8.24], "O66": [10.53, 2.55, 6.63], "O67": [8.22, 3.13, 7.99], "O68": [8.02, 5.79, 7.86], "O69": [1.38, 7.4, 3.87], "O70": [1.12, 1.52, 7.31], "O71": [4.06, 1.26, -0.15], "O72": [6.72, 2.42, 1.75], "Si73": [2.38, 0.64, 6.76], "Si74": [1.17, 6.89, 5.38], "Si75": [8.08, 4.83, 4.62], "Si76": [5.0, 4.93, 3.92], "Si77": [8.91, 2.57, 6.63], "Si78": [0.38, 11.02, 4.43], "Si79": [1.68, 5.13, 1.58], "Si80": [2.34, -0.01, 11.17], "Si81": [4.96, 5.73, 8.9], "Si82": [11.41, 1.22, 6.86], "Si83": [0.97, 2.71, 0.21], "Si84": [2.16, 7.78, 2.51], "Si85": [0.64, 4.23, 4.26], "Si86": [2.52, 4.12, 8.73], "Si87": [3.27, 9.99, 8.44], "Si88": [7.87, 1.35, 2.16], "Si89": [11.62, 9.34, 1.76], "Si90": [11.41, 7.98, 7.39], "Si91": [5.91, 3.77, 1.33], "Si92": [10.19, 10.55, 8.15], "Si93": [8.62, 11.03, -0.79], "Si94": [7.47, 4.44, 8.57], "Si95": [5.99, -0.18, 8.91], "Si96": [4.7, 8.15, 3.91], "Si97": [9.28, 6.15, 6.92], "Si98": [3.75, 7.59, 6.74], "Si99": [-0.37, 5.43, 8.9], "Si100": [9.73, 3.69, 2.53], "Si101": [0.83, 0.6, 2.14], "Si102": [4.27, 1.99, 10.14], "Si103": [7.25, 6.03, -0.09], "Si104": [7.87, 10.96, 6.2], "Si105": [8.8, 8.56, 1.0], "Si106": [10.65, 4.21, 11.17], "Si107": [2.95, 3.27, 5.77], "B108": [7.23, 10.04, 3.3]}}, "gap_in_hse06_ev": 7.45, "gap_in_r2scan_ev": 6.3, "levels": [{"charges": "0/−1", "above_valence_edge_in_hse06_ev": 3.29, "below_conduction_edge_in_hse06_ev": 4.16, "above_valence_edge_in_r2scan_ev": 2.39, "notes_on_hse06": ["Here a carrier lies mainly on the film's atoms beyond the defect's first neighbours at charge 0, in a trap that the film has anyway or that the defect made."]}], "vertical_levels": [{"from_charge": "−1", "to_charge": "0", "above_valence_edge_in_hse06_ev": 0.79, "below_conduction_edge_in_hse06_ev": 6.66}], "states_in_hse06": [{"charge": "0", "unpaired_electrons": 1, "carriers": "some trapped elsewhere in the film", "lowest_of_the_charges_tried_at_fermi_levels": "below 3.29 eV", "formation_energy_in_r2scan_ev": 3.96, "bonds_of_the_added_B": "O at 1.36, O at 1.36, O at 1.36 Å", "atoms_with_most_spin": [{"atom": "O61", "spin": 0.94, "from_the_added_atom_angstrom": 3.1, "bonds": "Si at 1.65 Å"}], "other_minima": [{"uncorrected_energy_over_this_in_hse06_ev": 0.33, "unpaired_electrons": 1}], "unpaired_electrons_tried_in_either_method": [1], "starts": {"HSE06": 3, "r²SCAN": 11}, "largest_force_ev_per_angstrom": 0.028, "relaxed_positions_of_atoms_that_moved_over_0.15_angstrom": {"O1": [5.78, 6.39, 10.16], "O2": [6.36, -0.52, 7.4], "O3": [9.87, 4.49, 0.94], "O10": [4.43, 6.33, 3.91], "O11": [6.61, 5.37, 1.09], "O12": [8.17, 0.93, 6.29], "O16": [8.35, 9.83, 0.26], "O20": [1.61, 10.79, 5.43], "O23": [7.55, 9.92, 4.77], "O24": [3.23, 1.61, 6.13], "O26": [2.89, -0.08, 8.13], "O27": [7.05, 10.7, 9.43], "O29": [11.18, 3.9, 3.28], "O30": [6.19, 8.35, 3.61], "O32": [8.21, 7.27, 0.52], "O35": [4.05, 3.85, 4.91], "O38": [9.35, 2.36, 2.52], "O42": [8.23, 3.31, 5.31], "O44": [8.79, 5.88, 5.41], "O46": [9.6, 10.3, 9.61], "O48": [2.3, 10.06, 9.92], "O56": [8.69, 1.02, 0.49], "O57": [3.66, 8.59, 2.93], "O58": [8.83, 10.11, 7.07], "O59": [8.25, 8.94, 2.72], "O61": [7.4, 0.45, 2.72], "O64": [12.17, 5.58, 0.86], "O65": [10.65, 0.53, 8.24], "O66": [10.3, 2.43, 6.6], "O67": [8.05, 3.06, 7.93], "O69": [1.55, 7.46, 3.88], "O70": [0.92, 1.49, 7.34], "O72": [6.93, 2.74, 1.62], "Si73": [2.2, 0.6, 6.87], "Si76": [4.93, 4.8, 3.95], "Si77": [8.68, 2.42, 6.56], "Si82": [11.22, 1.15, 6.87], "Si87": [3.14, 9.98, 8.54], "Si88": [8.09, 1.65, 1.82], "Si91": [5.91, 3.93, 1.26], "Si92": [10.06, 10.42, 8.08], "Si96": [4.7, 7.93, 4.01], "Si100": [9.81, 3.9, 2.45], "Si103": [7.25, 6.18, -0.14], "Si104": [7.7, 10.78, 6.12], "Si105": [8.77, 8.61, 1.23], "Si106": [10.76, 4.37, 11.17], "B108": [7.33, 9.09, 3.71]}}, {"charge": "−1", "unpaired_electrons": 0, "lowest_of_the_charges_tried_at_fermi_levels": "above 3.29 eV", "formation_energy_in_r2scan_ev": 6.35, "correction_included_in_hse06_ev": 0.51, "bonds_of_the_added_B": "O at 1.45, O at 1.46, O at 1.50, O at 1.55 Å", "other_minima": [{"uncorrected_energy_over_this_in_hse06_ev": 0.12, "unpaired_electrons": 0}], "unpaired_electrons_tried_in_either_method": [0], "starts": {"HSE06": 2, "r²SCAN": 8}, "largest_force_ev_per_angstrom": 0.028, "relaxed_positions_of_atoms_that_moved_over_0.15_angstrom": {"O23": [7.71, 10.18, 4.67], "O32": [8.13, 7.18, 0.71], "O59": [8.16, 9.23, 2.51], "Si96": [4.82, 8.24, 3.83], "Si104": [7.8, 10.89, 6.07], "Si105": [8.7, 8.63, 1.16]}}], "notes_on_the_results": {"warnings": ["HSE06 often shares a hole between two O in silica, as at five of our six sites of Al there, where spin resonance finds it on one."]}}